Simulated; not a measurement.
{"formula": "Ir2MnGa", "space_group": "P4/mmm", "property": "orbital make-up of the electronic states", "method": {"name": "r²SCAN, with Löwdin's projections of the states", "program": "our DFT code", "known_error": "In our tests on 61 crystals, our DFT code and VASP agreed within 0.05 eV on a centre and 1 point on a share nine times in ten, but another choice of orbitals often changes a share by 10 to 60% of itself, and typically moves a centre by 0.1 eV, or by 0.3 for an early metal's d and 0.7 for a metal's p."}, "notes": ["Our DFT code projects the states on free atoms' orbitals, made orthogonal by Löwdin's method, and our own script averages over energy, so counts and shares are approximate.", "A shell's centre is the mean energy of the middle 80% of its filled states, over all its element's atoms, and its marks are the means around their 10% and 90% points. Its count includes its share of the bonds, so a formally empty shell has one too.", "Energies are from the Fermi level, and states are counted down to −12 eV, or −17 for Ga 4s and Ga 4p. A shell may have gaps between its marks, so its centre is a mean and needn't be a level. Weight in a distant band can pull a mark far out, and the centre too.", "Densities of states are of both spins, and are converged to about 5%, except beside narrow peaks and in dips. Those at the Fermi level are averaged over about 0.1 eV, so beside a steep edge they take in its tail.", "The rest of the states lies in shells that aren't named, such as most elements' outer s, or in no orbital, as between the atoms. Most metals' empty p shells aren't projected on, so their neighbours' counts and shares take in part of that weight.", "These states are calculated without spin–orbit coupling, which would split Ir 5d.", "The remaining notes are on the crystal's structure and ground state.", "A non-collinear magnetic order, of which none was calculated, may be lower.", "r²SCAN can give a metal moments that are too large, or that the real one lacks, and can choose the wrong order."], "caution": "The crystal's structure or ground state is in some doubt; see the notes after the results.", "values": {"filled_shells": {"Ir 5d": {"electrons_per_atom": 8.1, "centre_eV": -3.29, "lower_mark_eV": -5.7, "upper_mark_eV": -1.2}, "Mn 3d": {"electrons_per_atom": 5.5, "centre_eV": -3.04, "lower_mark_eV": -5.4, "upper_mark_eV": -1.1}, "Ga 4s": {"electrons_per_atom": 1.1, "centre_eV": -8.25, "lower_mark_eV": -10.4, "upper_mark_eV": -3.7}, "Ga 4p": {"electrons_per_atom": 2.4, "centre_eV": -4.88, "lower_mark_eV": -8.2, "upper_mark_eV": -1.9}}, "states_at_the_fermi_level_per_eV_per_atom": 0.38, "mean_states_per_eV_per_atom_in_ranges_from_the_fermi_level": {"−1.5 to 0 eV": 0.58, "−0.3 to 0 eV": 0.49, "0 to 0.3 eV": 0.29, "0 to 1.5 eV": 0.44}, "shares_at_the_fermi_level_percent": {"Ir 5d": 57, "Mn 3d": 29, "Ga 4p": 4, "Ga 4s": 2, "the rest": 7}, "states_at_the_fermi_level_per_eV_per_atom_of_its_element": {"Ir 5d": 0.44, "Mn 3d": 0.45, "Ga 4s": 0.033, "Ga 4p": 0.065}}, "structure": {"cell": {"a": 4.262, "c": 3.055}, "sites": [["Ir", "2e", 0, 0.5, 0.5], ["Mn", "1a", 0, 0, 0], ["Ga", "1c", 0.5, 0.5, 0]], "relaxed_in": "r²SCAN", "starting_structure": "a calculated one from the Open Quantum Materials Database"}, "ground_state": {"method": "r²SCAN", "program": "our DFT code", "energy_above_hull_meV_per_atom": 22, "magnetic_order": "antiferromagnetic"}, "notes_on_the_results": {"notes": ["Within 1.5 eV of the Fermi level the density of states, per eV and atom and averaged over about 0.1 eV, is highest (1.05) at the lower end of that range. Within 1.5 eV of the Fermi level it is lowest (0.28) at +0.15 eV.", "The remaining notes are on the crystal's structure and ground state.", "The crystal lies 22 meV per atom above another structure of this formula, one from the Materials Project in space group Fm-3m.", "In its magnetic order, a distortion shifts atoms by up to 0.02 Å, which is averaged out in the structure that is given."]}, "run_times": {"this_property": ["Our DFT code, r²SCAN single point with density of states (16 atoms, 288 k-points, 1,344-point k-mesh for the density of states, spin-polarised): 5.2 min on 16 vCPUs (Intel Xeon)."]}}